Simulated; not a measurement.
{"formula": "Ti4NbS8", "space_group": "R-3m", "property": "magnetic ground state among collinear orders", "method": {"name": "r²SCAN", "program": "dft", "known_error": "On metals with no moment on V to Ni or in an f shell in our tests, it told rightly whether a magnet has a net moment or is an antiferromagnet in 4 of 7, gave moments to 7 of 18 that have no magnetic order, and made weak magnets' moments several times too large. Its competing phases and elements may have used any of our builds. Put on one zero, their energies agreed within 0.13 meV per atom in nine of ten, but about one magnetic run in fifty ended in another state."}, "notes": ["The moments are spins alone, and a site's is that within a sphere whose radius is about 0.4 of its atom's shortest bond.", "A label such as Ti1 counts that element's sites, in the structure's order.", "The polarisation is averaged over about 0.1 eV."], "caution": "Some of these results are doubtful; see the notes after them.", "values": {"magnetic_order": "ferromagnetic", "kind_of_order_is_decided_in_this_method": false, "net_moment_μB_per_formula_unit": 0.45, "magnetisation_T": 0.022, "site_moments_μB": {"Ti1": -0.06, "Ti2": 0.15}, "spin_polarisation_at_fermi_level_percent": 33, "list_of_orders": [{"order": "parallel spins on Ti2 with Nb opposed", "energy_meV_per_magnetic_atom": 0}, {"order": "no moments", "energy_meV_per_magnetic_atom": 0.6}]}, "structure": {"cell": {"a": 6.903, "c": 17.106}, "sites": [["Ti", "3a", 0, 0, 0], ["Ti", "9e", 0.5, 0, 0], ["Nb", "3b", 0, 0, 0.5], ["S", "6c", 0, 0, 0.2535], ["S", "18h", 0.1638, 0.8362, 0.0841]], "relaxed_in": "r²SCAN", "starting_structure": "a calculated one from the Alexandria database"}, "ground_state": {"method": "r²SCAN", "program": "dft", "energy_above_hull_meV_per_atom": 63}, "notes_on_the_results": {"notes": ["By their coarse meshes of k-points, the list's energies can be several meV off.", "The magnetic order is undecided, since the lowest states are too close to rank with confidence. One of them has no moments, and the values are for another. DFT often gives a metal weak moments that the real one lacks, so this one's may not be real.", "No state is clearly lower than this one, of those found from seven collinear starts. The list's distances and energies, per magnetic atom, are from rougher runs with fewer k-points, on the structure relaxed from parallel spins. With the full k-points, and relaxed only where that promised a gain, the best other state lies 2.1 meV per magnetic atom higher. One rougher run, whose opposed spins are slight within the atomic spheres, ended 1.4 meV per magnetic atom above parallel spins, and isn't counted among the other states. The atoms that count as magnetic here are 3/4 of the Ti."]}}